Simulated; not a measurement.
{"formula": "Ta2N", "space_group": "P-31m", "property": "dilute substitutional solute", "of": {"solute": "P"}, "method": {"name": "r²SCAN supercell, relaxed in a fixed cell and corrected for its strain", "program": "dft", "known_error": "In pure non-magnetic metals, plain r²SCAN missed 22 measured heats of solution by 0.13 eV on average and up to 0.5, 32 changes of volume by 0.6 Å³ and up to 3.8, with transition metals' the worst, and 18 bindings with a vacancy by 0.07 eV and up to 0.2, and all three heats at saturation were 0.3 to 0.7 eV too high; no compound was checked."}, "notes": ["One atom of P took the place of one of N or Ta in a supercell of 72 atoms that repeats every 9.9 Å, and the atoms were relaxed in the fixed cell. Each of three unlike sites was calculated.", "No site between the atoms was calculated. Each relaxation kept its starting symmetry, so a lower form with less would have been missed. Zero-point motion and the entropy of vibrations are left out.", "An element's sites are numbered in the order in which the structure lists them.", "The values leave out spin–orbit coupling."], "caution": "Some of these results are doubtful; see the notes after them.", "structure": {"cell": {"a": 5.292, "c": 4.928}, "sites": [["Ta", "6k", 0.3333, 0, 0.2466], ["N", "1a", 0, 0, 0], ["N", "2d", "1/3", "2/3", 0.5]], "relaxed_in": "r²SCAN", "starting_structure": "a calculated one from the Materials Project"}, "values": {"replaces": "N", "site": ["N", "2d", "1/3", "2/3", 0.5], "heat_of_solution_from_its_element_eV": 0.24, "chemical_potential_of_the_replaced_atom_for_that_heat_from_its_element_eV": -3.08, "heat_of_solution_at_saturation_eV": 2.67, "change_of_volume_Å3_per_solute_atom": 12.1}, "ground_state": {"method": "r²SCAN", "program": "dft", "energy_above_hull_meV_per_atom": 0, "magnetic_order": "none"}, "notes_on_the_results": {"notes": ["Its heat of solution on N2 is 0.24 eV, counted from black P (space group Cmce; measured enthalpies start from red P or else from white P, which lies higher). That is for the growth of the host that favours the solute most, with a chemical potential, counted from the element at 0 K, of −3.08 eV for N, in equilibrium with solid Ta₈N from our own calculations. It would be 0.96 eV on N1 and 2.53 eV on Ta, in the growth that favours each. At saturation the heat on N2 is 2.67 eV, with chemical potentials, counted from the elements at 0 K, of −1.68 eV for P and −2.33 eV for N, in equilibrium with solid Ta₂P from the Materials Project. The higher that is, the less dissolves.", "Relaxing moves the nearest atoms: 6 Ta by 0.16 Å outwards on average. By the cell's stress and the host's bulk modulus, each atom of P would swell the crystal by 12.1 Å³, or 91% of a mean atom's volume. For the fixed cell's strain, 0.09 eV has been taken off its energy there. For so large a misfit, larger cells changed the heats by up to 0.2 eV in our tests. No moment was put on the solute."]}, "run_times": {"this_property": ["Choice of a supercell: 2 s on 16 vCPUs (Intel Xeon).", "r²SCAN single point, 3 runs (9 atoms, 1,200 k-points): 18 to 19 s each on 4 vCPUs (AMD EPYC), summing to 55 s.", "r²SCAN single point, 6 runs (72 atoms): from 30 s (3×3×3 k-mesh, spin-polarised) to 3.6 min (150 k-points) on 16 vCPUs (AMD EPYC), summing to 10 min.", "r²SCAN relaxation in a fixed cell, 6 runs (72 atoms, 3×3×3 k-mesh): from 30 s (4 steps) to 95 s (9 steps) on 16 vCPUs, summing to 5.8 min.", "Together these used 4.3 vCPU-hours.", "Its runs, timed or not, include those on the perfect crystal, but not any shared ones behind its elements' energies and its competing phases."]}}